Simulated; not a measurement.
{"formula": "K2TlSeS", "space_group": "P2_1/m", "property": "orbital make-up of the electronic states", "method": {"name": "r²SCAN+rVV10, with Löwdin's projections of the states", "program": "our DFT code", "known_error": "In our tests on 61 crystals, our DFT code and VASP agreed within 0.05 eV on a centre and 1 point on a share nine times in ten, but another choice of orbitals often changes a share by 10 to 60% of itself, and typically moves a centre by 0.1 eV, or by 0.3 for an early metal's d and 0.7 for a metal's p."}, "notes": ["Our DFT code projects the states on free atoms' orbitals, made orthogonal by Löwdin's method, and our own script averages over energy, so counts and shares are approximate.", "A shell's centre is the mean energy of the middle 80% of its filled states, over all its element's atoms, and its marks are the means around their 10% and 90% points. Its count includes its share of the bonds, so a formally empty shell has one too.", "Energies are from the Fermi level, and states are counted down to −17 eV. A shell may have gaps between its marks, so its centre is a mean and needn't be a level. Weight in a distant band can pull a mark far out, and the centre too.", "Densities of states are of both spins, and are converged to about 5%, except beside narrow peaks and in dips. Those at the Fermi level are averaged over about 0.1 eV, so beside a steep edge they take in its tail.", "The empty d shell of K isn't projected on, though those of Ca, Sr and Ba are. So the other atoms' figures take in part of that weight, and can read up to about a fifth higher than they would beside one of those three.", "The rest of the states lies in shells that aren't named, such as most elements' outer s, or in no orbital, as between the atoms. Most metals' empty p shells aren't projected on, so their neighbours' counts and shares take in part of that weight.", "These states are calculated without spin–orbit coupling, which would split Se 4p and Tl 6p."], "values": {"filled_shells": {"K 3p": {"electrons_per_atom": 6.0, "centre_eV": -14.43, "lower_mark_eV": -14.6, "upper_mark_eV": -14.3}, "Tl 6s": {"electrons_per_atom": 1.5, "centre_eV": -5.97, "lower_mark_eV": -9.3, "upper_mark_eV": -1.3}, "Tl 6p": {"electrons_per_atom": 1.5, "centre_eV": null, "lower_mark_eV": null, "upper_mark_eV": -1.5}, "Se 4p": {"electrons_per_atom": 4.7, "centre_eV": -2.47, "lower_mark_eV": -5.1, "upper_mark_eV": -1.4}, "S 3p": {"electrons_per_atom": 5.1, "centre_eV": -2.03, "lower_mark_eV": -3.7, "upper_mark_eV": -1.5}}, "states_at_the_fermi_level_per_eV_per_atom": 0.1, "mean_states_per_eV_per_atom_in_ranges_from_the_fermi_level": {"−1.5 to 0 eV": 0.14, "−0.3 to 0 eV": 0.1, "0 to 0.3 eV": 0.11, "0 to 1.5 eV": 0.13}, "shares_at_the_fermi_level_percent": {"Se 4p": 40, "Tl 6s": 26, "S 3p": 15, "Tl 6p": 10, "the rest": 9}, "states_at_the_fermi_level_per_eV_per_atom_of_its_element": {"Tl 6s": 0.13, "Tl 6p": 0.052, "Se 4p": 0.2, "S 3p": 0.076}}, "structure": {"cell": {"a": 7.592, "b": 5.205, "c": 7.939, "beta": 92.02}, "sites": [["K", "2e", -0.001, 0.25, 0.2108], ["K", "2e", 0.4817, 0.25, 0.1652], ["Tl", "2e", 0.6927, 0.25, 0.5627], ["Se", "2e", 0.2806, 0.25, 0.5663], ["S", "2e", 0.7587, 0.25, 0.8824]], "relaxed_in": "r²SCAN+rVV10", "starting_structure": "a calculated one from the Alexandria database"}, "ground_state": {"method": "r²SCAN+rVV10", "program": "our DFT code", "energy_above_hull_meV_per_atom": 49, "magnetic_order": "none"}, "notes_on_the_results": {"notes": ["Part of Tl 6p lies far down, among the s bands, which pull its lower mark down to −13.3 eV, and can pull its centre too, which comes out at −4.86 eV, so neither is given as a value.", "Within 1.5 eV of the Fermi level the density of states, per eV and atom and averaged over about 0.1 eV, is highest (0.72) at the lower end of that range. Within 1.5 eV of the Fermi level it is lowest (0.000) at the upper end of that range."]}, "run_times": {"this_property": ["Our DFT code, r²SCAN+rVV10 single point with density of states (10 atoms, 175 k-points, 1,053-point k-mesh for the density of states): 80 s on 16 vCPUs (Intel Xeon)."]}}